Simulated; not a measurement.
{"formula": "YRuZn2", "space_group": "P2_1/m", "property": "Mössbauer parameters", "of": {"nucleus": "99Ru"}, "method": {"name": "r²SCAN", "program": "dft", "known_error": "In our tests its isomer shifts missed 11 measured ones by 0.06 mm/s on average, of a range of 1.9."}, "notes": ["The parameters are for atoms at rest. Velocities are for the γ ray of 89.4 keV. The coupling is eQVzz, for the excited level's tabulated quadrupole moment Q of +231 mb (Stone, IAEA, INDC(NDS)-0833, 2021).", "The isomer shift is against Ru metal, from the density at the nucleus by a straight line that is fitted to the measured shifts of 11 sites. Four of those are complex ions, which we calculated in salts of our own choice. We haven't compared this nucleus's calculated couplings with measured ones."], "values": {"sites": {"Ru": {"isomer_shift_mm_per_s": -0.25, "quadrupole_coupling_mm_per_s": 0.88, "Vzz_1e21_V_per_m2": 11.3, "asymmetry": 0.36, "Vzz_axis": "along c"}}}, "structure": {"cell": {"a": 4.441, "b": 6.519, "c": 5.149, "beta": 109.16}, "sites": [["Y", "2e", 0.057, 0.25, 0.1556], ["Ru", "2e", 0.8607, 0.25, 0.6005], ["Zn", "4f", 0.4041, 0.0563, 0.7236]], "relaxed_in": "r²SCAN", "starting_structure": "a calculated one from the Alexandria database"}, "ground_state": {"method": "r²SCAN", "program": "dft", "energy_above_hull_meV_per_atom": 63, "magnetic_order": "none"}, "notes_on_the_results": {"notes": ["By Löwdin's projections, Ru's d orbitals hold 7.90 electrons, and dxy + dx²−y² − (dxz + dyz)/2 − dz² is −0.01, with z along the axis of Vzz. These counts move charge from anions to cations, so they compare only between sites with like neighbours, and to about 0.03 electron. A positive imbalance makes Vzz more positive, but uneven p orbitals, which aren't counted, often outweigh it."]}, "run_times": {"this_property": ["r²SCAN single point with electric field gradients, 2 runs (8 atoms): 14 s (1,344 k-points) and 28 s (2,816 k-points) on 16 vCPUs (AMD EPYC).", "r²SCAN single point (8 atoms, 630 k-points): 13 s on 16 vCPUs (AMD EPYC).", "Together these used 15 vCPU-minutes."]}}